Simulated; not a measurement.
{"property": "migration barrier of a dopant or an impurity", "host": "Sc2O3", "host_structure": "bixbyite", "guest": "P", "defect": "interstitial P", "charge": -1, "unpaired_electrons": 0, "choice_of_charge": "A rough first look in r²SCAN tried the charges +5, +3, +1 and −1. This one was taken as the lowest of those over part of the gap. It needn't be the stable one at a given Fermi level.", "definition": "The highest point of the lowest path that was found on which the guest can travel without end in at least one direction, counted from the defect's lowest form (a form is a relaxed local minimum), at a fixed charge and spin. As for diffusion in equilibrium, the path needn't pass through that form, though a guest that starts there has to get out of it first. The guest may take a host atom's site while that atom stays beside it (within 3.3 Å for the lowest form, unless the path has a lower one, and about 4.7 Å on the way, or 0.3 Å more in the larger cell). It leaves out the energy to form the defect, and any trapping at others.", "method": "Plane-wave PAW DFT in our DFT code, on the host's r²SCAN lattice, with the supercell fixed and all atoms free. Forms were relaxed from many starts and joined by climbing-image elastic bands, in r²SCAN at 420 eV, in 80 sites with one mean-value k-point. The search then went on from its low forms and hops in 320 sites with the Γ point. In all it took 154 relaxations and 123 bands in r²SCAN. r²SCAN's barrier is from single points on the deciding structures, at 520 eV with one mean-value k-point. HSE06's adds to each of those the change from r²SCAN to HSE06 in the 80-site cell, where both relaxed the forms and the bands. HSE06 had no search of its own. The barrier has no spin polarisation. Single points at 420 eV, with the searches' k-points, then tested the lowest form and the highest saddle against r²SCAN's triplet and, if that lay under 2.5 eV above, against a start with opposite spins. Warnings about magnetism can come from those. A charged cell has a uniform background, and no correction, which would nearly cancel in a barrier. There is no zero-point, thermal, spin–orbit or added dispersion term.", "known_errors": "Against measured barriers of interstitials, r²SCAN missed 13 in covalent semiconductors, mostly silicon, by 0.11 eV on average (at worst 0.75 too low); 5 of H, Li and He in TiO₂, SnO₂ and In₂O₃ by 0.42 eV on average (at worst 1.15 too low); and 10 loosely measured ones, most in nitrides, by 0.43 eV on average (at worst 1.15 too low). HSE06 did about as well. None was of a halogen or in HfO₂, ZrO₂ or Al₂O₃, and a measured barrier can include trapping or be along a harder direction. The search can miss a lower form or path. A second one, with other random starts and twice the effort, moved 3 of 97 barriers by over 0.1 eV. VASP, on the same structures, came within 0.02 eV of 18 r²SCAN barriers of closed-shell defects in hosts with a gap, on average, and 0.11 at worst.", "migration_barrier_eV": {"r2SCAN": 1.21, "HSE06": 1.22}, "r2SCAN_barrier_is_for_travel": "in all three dimensions", "directions": {"about": "These are r²SCAN's as relaxed, and those by extent count from form A. Directions and planes are in the conventional cell, and stand for their equivalents, which together may span more dimensions than one path does. All but the lowest had a lighter search, and so are upper bounds.", "r2SCAN_barriers_by_extent_of_travel_eV": {"in all three dimensions": 1.21}, "if_it_never_rests_on_a_host_site": {"r2SCAN_barrier_eV": 1.19, "from_a_form_whose_r2SCAN_energy_is_eV": 0.16, "which_is": "P between the sites. Nearest to the guest are 2 O at 1.84 Å."}}, "path": {"about": "Structures and energies here are r²SCAN's as relaxed, before the final single points, and energies count from form A. A letter stands for all of a form's copies by symmetry, and a hop may be taken either way. Up to five of the lowest forms are listed, with those on the path. Other atoms than those named may lie well off their sites.", "forms": {"A": {"r2SCAN_energy_eV": 0.0, "is": "P 0.5 Å from a site of O, with a displaced O atom 1.7 Å from it. Nearest to the guest are 1 O at 1.67 Å."}, "B": {"r2SCAN_energy_eV": 0.16, "is": "P between the sites. Nearest to the guest are 2 O at 1.84 Å."}, "C": {"r2SCAN_energy_eV": 0.2, "is": "P between the sites. Nearest to the guest are 1 O at 1.71 Å."}, "D": {"r2SCAN_energy_eV": 0.26, "is": "P 0.4 Å from a site of O, with a displaced O atom 1.7 Å from it. Nearest to the guest are 1 O at 1.70 Å."}, "E": {"r2SCAN_energy_eV": 0.28, "is": "P 0.6 Å from a site of O, with a displaced O atom 4.0 Å from it. Nearest to the guest are 1 O at 1.70 Å."}, "F": {"r2SCAN_energy_eV": 0.28, "is": "P between the sites. Nearest to the guest are 1 O at 1.70 Å."}, "G": {"r2SCAN_energy_eV": 0.43, "is": "P between the sites. Nearest to the guest are 1 O at 1.77 Å."}, "H": {"r2SCAN_energy_eV": 0.46, "is": "P 0.4 Å from a site of O, with a displaced O atom 1.7 Å from it. Nearest to the guest are 1 O at 1.66 Å."}}, "hops": [{"hop": 1, "between": ["A", "E"], "largest_moves": "O by 1.9 Å and O by 1.6 Å", "r2SCAN_energies_along_it_eV": [0.0, 0.23, 0.82, 1.02, 0.89, 0.82, 0.62, 0.44, 0.28]}, {"hop": 2, "between": ["E", "H"], "largest_moves": "O by 2.0 Å and O by 2.0 Å", "r2SCAN_energies_along_it_eV": [0.28, 0.43, 0.73, 0.83, 0.92, 1.08, 1.21, 1.04, 0.65, 0.53, 0.46], "is_the_highest": true}, {"hop": 3, "between": ["D", "H"], "largest_moves": "O by 1.1 Å", "r2SCAN_energies_along_it_eV": [0.26, 0.44, 0.6, 0.53, 0.46]}, {"hop": 4, "between": ["C", "D"], "largest_moves": "O by 1.1 Å and P by 0.8 Å", "r2SCAN_energies_along_it_eV": [0.2, 0.26, 0.4, 0.36, 0.26]}, {"hop": 5, "between": ["F", "C"], "largest_moves": "P by 0.9 Å", "r2SCAN_energies_along_it_eV": [0.28, 0.33, 0.28, 0.22, 0.2]}, {"hop": 6, "between": ["G", "F"], "largest_moves": "P by 1.1 Å", "r2SCAN_energies_along_it_eV": [0.43, 0.42, 0.62, 1.01, 0.28]}, {"hop": 7, "between": ["A", "G"], "largest_moves": "P by 1.6 Å and O by 1.1 Å", "r2SCAN_energies_along_it_eV": [0.0, 0.11, 0.32, 0.38, 0.49, 0.43]}], "a_sequence_of_hops_that_repeats": [1, 2, 3, 4, 5, 6, 7], "at_the_highest_saddle": "Nearest to the guest are 1 O at 1.62 Å."}, "r2SCAN_as_relaxed_by_sites_in_the_supercell_eV": {"80": 1.16, "320": 1.21, "80, for the larger cell's form and saddle": 1.15}, "structures": {"about": "The cells are the host's r²SCAN ones. The atoms are those within 4.5 Å of the guest, in Å from it, as r²SCAN relaxed them. The saddle needn't lie beside the lowest form.", "space_group": "Ia-3 (206)", "conventional_cell_ang": [[9.835, 0.0, 0.0], [0.0, 9.835, 0.0], [0.0, 0.0, 9.835]], "supercell_ang": [[-9.835, 9.835, 9.835], [9.835, -9.835, 9.835], [9.835, 9.835, -9.835]], "lowest_form": ["P 0.00 0.00 0.00", "O 1.49 -0.72 0.26", "Sc 1.07 0.59 1.98", "Sc -1.78 0.56 -1.44", "Sc 0.57 -2.04 -1.27", "Sc -1.62 -1.57 1.30", "O 2.00 1.69 0.28", "O -0.73 -0.75 -2.72", "O -0.26 -0.84 2.88", "O -2.91 -0.84 -0.24", "O -0.41 2.05 -2.28", "O -2.56 1.83 0.16", "O 1.99 -0.92 -2.27", "O -0.66 -3.08 0.21", "O -0.64 1.89 2.48", "Sc 3.12 0.43 -1.01", "Sc 1.14 2.96 -1.12", "Sc 0.81 0.55 -3.31", "O 2.56 -0.76 2.62", "O 2.02 -3.16 -0.31", "O 2.31 1.79 -2.47", "O -2.98 -0.39 2.46", "Sc -1.58 3.31 1.30", "Sc 3.19 -2.21 1.25", "O -0.33 4.08 -0.20", "Sc -1.58 0.55 3.77", "O 2.13 2.02 2.99", "Sc -4.05 0.55 0.93", "O -0.25 -3.51 -2.51", "O -3.12 1.58 -2.56", "O 4.27 -0.76 0.27", "Sc 1.24 -1.91 3.82"], "highest_saddle": ["P 0.00 0.00 0.00", "O -1.28 -0.86 0.49", "Sc 1.99 -0.94 0.79", "Sc -1.44 -0.48 -1.95", "Sc -1.46 1.90 0.65", "Sc 1.18 1.71 -1.50", "O 0.35 -1.96 1.71", "O 2.76 0.39 -0.73", "O -2.76 0.84 -0.69", "O -0.34 3.02 -0.76", "O 0.10 0.79 -3.03", "O -2.31 0.57 2.17", "O 2.41 0.75 2.01", "O 0.09 2.70 1.95", "Sc -1.22 -3.05 0.54", "Sc -1.20 -1.05 2.94", "O -2.43 -2.04 -1.11", "O 2.42 -2.40 -0.64", "Sc -3.37 -0.73 0.59", "O -0.33 -1.93 -2.95", "O 2.36 3.08 -0.30", "O -2.65 -2.30 1.90", "Sc 1.20 1.69 3.42", "Sc 1.21 -3.18 -2.16", "Sc 3.67 1.71 0.65", "O -0.29 0.41 4.14", "O 0.13 -4.12 -0.67", "O 2.98 -2.07 2.17", "Sc 3.69 -1.13 -1.82", "Sc 0.84 4.16 0.64", "O -2.62 0.36 -3.43", "Sc 0.83 -0.74 -4.28", "O 2.37 -1.80 -3.33", "O -2.63 3.24 1.66"]}, "warnings_in_any_run_including_those_set_aside": {"cutoff_below_recommended": "The cutoff of 420 eV is below the recommended 500 eV.", "changed_orbitals": "An atom's p, d or f electrons moved to other orbitals or atoms between two SCF runs.", "neb_end_point": "The first end point is at least 0.059 eV higher than another geometry on the same side of the energy maximum, so the barrier from this end point is underestimated.", "barrier_in_doubt": "The path is highest at an end point, so it has no barrier, to the accuracy of force_tolerance.", "lost_moment": "An atom or the cell lost its initial magnetic moment."}, "run_times": ["a first look at one charge, with several r²SCAN relaxations side by side, in our DFT code (81 atoms): 303 s on 16 vCPUs (AMD EPYC).", "a stretch of the search, which is many r²SCAN relaxations and elastic bands, in our DFT code, 4 runs (81 to 321 atoms): 4,895 to 6,377 s each on 16 vCPUs (AMD EPYC).", "r²SCAN single point, in our DFT code, 2 runs (81 atoms): 20 s each on 16 vCPUs (AMD EPYC).", "r²SCAN single point, at the higher cutoff and on the finer mesh, in our DFT code, 7 runs (321 atoms): 144 to 192 s each on 16 vCPUs (AMD EPYC).", "relaxations in r²SCAN and then in HSE06, in our DFT code, 3 runs (81 atoms): 83 to 90 s each on 16 vCPUs (AMD EPYC).", "elastic bands in r²SCAN and then in HSE06, with their ends' relaxations, in our DFT code, 4 runs (81 atoms): 354 to 536 s each on 16 vCPUs (AMD EPYC).", "HSE06 single point, in our DFT code (81 atoms): 73 s on 16 vCPUs (AMD EPYC).", "r²SCAN single points that test a closed shell against spin-polarised states, in our DFT code (321 atoms): 629 s on 16 vCPUs (AMD EPYC).", "r²SCAN and HSE06 single points that test a closed shell against spin-polarised states, in our DFT code, 2 runs (81 atoms): 359 to 478 s each on 16 vCPUs (AMD EPYC)."]}